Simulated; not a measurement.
{"formula": "Pd6SnSb2", "space_group": "P-62m", "property": "Mössbauer parameters", "of": {"nucleus": "121Sb"}, "method": {"name": "r²SCAN", "program": "dft", "known_error": "In our tests its isomer shifts missed 16 measured ones by 0.5 mm/s on average, and its quadrupole couplings missed 83 measured ones of various elements, three of them Sb's, by 10% in the median."}, "notes": ["The parameters are for atoms at rest. Velocities are for the γ ray of 37.13 keV. The coupling is eQVzz, for the ground level's tabulated quadrupole moment Q of −543 mb (Stone, IAEA, INDC(NDS)-0833, 2021).", "The isomer shift is against InSb, from the density at the nucleus by a straight line that is fitted to the measured shifts of 16 sites. In our tests that line put InSb itself at +0.47 mm/s, and not at zero. How well it ranks similar crystals hasn't been tested.", "Spin–orbit coupling is left out, which can move the gradients at and beside Sn and Sb. In our tests it moved some heavy elements' by next to nothing, and Bi's in Bi₂Se₃ by over half."], "values": {"sites": {"Sb": {"isomer_shift_mm_per_s": 0.44, "quadrupole_coupling_mm_per_s": -7.59, "Vzz_1e21_V_per_m2": 17.3, "asymmetry": 0, "Vzz_axis": "along c"}}}, "structure": {"cell": {"a": 7.457, "c": 3.213}, "sites": [["Pd", "3f", 0.3712, 0, 0], ["Pd", "3g", 0.7051, 0, 0.5], ["Sn", "1a", 0, 0, 0], ["Sb", "2d", "1/3", "2/3", 0.5]], "relaxed_in": "r²SCAN", "starting_structure": "a calculated one from the Alexandria database"}, "ground_state": {"method": "r²SCAN", "program": "dft", "energy_above_hull_meV_per_atom": 17, "magnetic_order": "none"}, "notes_on_the_results": {"notes": ["By Löwdin's projections, Sb's valence shell holds 1.60 s and 3.30 p electrons, of which the p orbital along the axis of Vzz holds 0.99 electrons, and the two across it 1.16 each on average. These counts move charge from anions to cations, so they compare only between sites with like neighbours, and to about 0.03 electron. In our tests an imbalance of under 0.2 electron followed the gradient poorly. In a few test crystals an s electron was worth about −19 mm/s of shift, and a p electron +1."]}, "run_times": {"this_property": ["r²SCAN single point with electric field gradients (9 atoms, 3,025 k-points): 25 s on 16 vCPUs (AMD EPYC).", "r²SCAN single point with electric field gradients (9 atoms, 1,620 k-points): 58 s on 4 vCPUs (AMD EPYC).", "r²SCAN single point (9 atoms, 735 k-points): 34 s on 4 vCPUs (AMD EPYC).", "Together these used 13 vCPU-minutes."]}}